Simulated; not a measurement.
{"material": "amorphous Ge₃₅Sb₇Se₅₈", "family": "selector and phase-change alloys", "design": {"base": "Se", "second": "Ge", "second_percent": 35, "third": "Sb", "third_percent": 7, "fourth": null, "fourth_percent": 0}, "nominal_atomic_percent": {"Ge": 35.0, "Sb": 7.0, "Se": 58.0}, "method": "One cell of this glass, which learned potentials quenched from the melt and DFT then relaxed. One cell's values scatter about the glass's. The melts were cooled under a load, which was chosen to bring six trial glasses near their measured densities. So fast a quench leaves more disorder than a real glass has, and the composition may really crystallise or unmix. VASP then calculated the cells in r²SCAN+rVV10 at one k-point, without spin. A cell counts as relaxed if no force is over 0.15 eV/Å. A learned potential proposes how the ions follow a strain or a field, and directions in which it slides are pinned. That can leave one cell's modulus a fifth too high. The moduli are Voigt's averages, an upper bound. Neighbours are counted within 0.4 Å of the sum of their covalent radii but not across four-membered rings, and their means are over the atoms. The mean bond length averages each kind of bond's median. The formation energy is from the elements' crystals and molecules, whose runs had their own cutoff and k-meshes, with no correction. The electrons' responses are plain r²SCAN's. The spectrum is of independent electrons on a finer mesh, with the empty bands raised by HSE06's shift. Tauc's line is fitted where α is 100,000 to 400,000 per cm. The index is at 1550 nm, from that spectrum alone. The index leaves out the defects' absorption, below the Tauc gap or under 0.25 eV in r²SCAN. A nearly gapless cell's index can be a fifth from the others'.", "check_against_measurements": {"summary": "Against measurements on chalcogenide films and glasses, this method's mean error, and its root-mean-square error in a change, were: density 3% low and 4% (32 cases, and 1 with no value); Young's modulus 14% low and 20% (32 cases); index 7% high and 11% (18 cases); dielectric constant κ 4% high and 24% (8 cases, and 2 with no value); Tauc gap 22% low and 29% (27 cases). Over amorphous materials of all sorts, they were 1% high and 2% for 50 bond lengths, and 1% high and 13% for 53 coordination numbers. Between like materials the Tauc gap did no better than predicting no change. There were too few cases to judge dielectric constant κ. No formation energy or thermal conductivity was compared.", "properties": {"density": {"bar": "met", "least_change_taken_as_resolved": "10%"}, "Young's modulus": {"bar": "missed, with an error in a change of 20%, against a bar of 13% and 44% for predicting no change", "least_change_taken_as_resolved": "22%"}, "refractive index": {"bar": "missed, with an error in a change of 11%, against a bar of 3.5% and 22% for predicting no change", "least_change_taken_as_resolved": "13%"}, "mean bond length": {"bar": "missed, with an error in a change of 2.7% among films, against a bar of 2% and 22% for predicting no change", "least_change_taken_as_resolved": "4%"}, "mean coordination number": {"bar": "missed, with an error in a change of 13% (15% among films), against a bar of 10% and 69% for predicting no change", "least_change_taken_as_resolved": "17%"}}, "failed": {"Tauc gap, between like materials": "an error in a change of 29%, against a bar of 9% and 24% for predicting no change"}}, "atoms_in_the_cell": {"Ge": 34, "Sb": 6, "Se": 56}, "density_g_per_cm3": 4.632, "youngs_modulus_gpa": 19.367, "mean_coordination": 2.771, "mean_bond_length_angstrom": 2.51, "formation_energy_ev_per_atom": -0.172, "static_dielectric_constant": 16.678, "refractive_index": 2.995, "tauc_gap_ev": 1.385, "bulk_modulus_gpa": 17.836, "shear_modulus_gpa": 7.342, "electronic_dielectric_constant": 8.356, "hse06_gap_between_levels_at_gamma_ev": 1.404, "failures": [], "structure_from_the_learned_potential": {"cubic_cell_side_angstrom": 13.835, "positions_angstrom": {"Ge": [[1.619, 7.777, 6.485], [8.88, 0.153, 2.072], [1.776, 1.369, 10.539], [7.092, 0.393, 10.757], [10.476, 10.391, 11.601], [4.847, 5.886, 13.288], [3.283, 4.146, 2.329], [9.544, 4.809, 3.951], [6.775, 2.572, 0.886], [12.364, 1.725, 0.976], [6.3, 5.53, 2.483], [4.857, 13.644, 7.863], [7.507, 3.827, 8.118], [6.399, 9.07, 10.356], [6.523, 12.566, 4.399], [10.824, 7.442, 9.614], [13.082, 13.687, 8.41], [3.333, 0.273, 4.742], [13.046, 5.707, 0.707], [4.425, 5.336, 9.411], [3.996, 10.311, 6.131], [11.926, 11.652, 1.771], [3.69, 9.413, 12.648], [11.619, 8.757, 7.14], [1.136, 8.908, 0.412], [7.579, 9.17, 5.907], [5.884, 6.957, 6.87], [12.701, 5.226, 5.816], [10.409, 1.847, 10.532], [1.782, 2.543, 7.346], [7.48, 6.722, 10.282], [10.352, 7.437, 12.98], [9.55, 10.946, 4.143], [1.756, 5.219, 7.365]], "Sb": [[0.186, 11.24, 6.53], [10.421, 1.978, 6.735], [5.464, 12.211, 12.884], [1.428, 12.758, 1.785], [12.567, 13.247, 12.002], [1.439, 3.592, 12.565]], "Se": [[6.083, 10.759, 7.134], [12.341, 2.93, 5.266], [13.371, 10.792, 0.038], [13.794, 2.232, 9.005], [0.635, 0.556, 13.749], [7.623, 12.011, 11.444], [3.734, 11.247, 11.193], [6.163, 4.674, 10.85], [10.227, 12.744, 0.467], [2.975, 0.971, 2.518], [10.732, 6.045, 1.052], [1.045, 5.652, 4.883], [7.157, 0.659, 8.436], [3.808, 3.485, 13.778], [4.246, 6.578, 2.023], [3.579, 1.824, 8.866], [13.086, 13.147, 3.231], [7.378, 10.206, 3.522], [5.034, 0.755, 11.87], [3.612, 8.266, 5.028], [8.21, 6.311, 8.006], [1.349, 0.534, 5.984], [9.185, 2.436, 1.76], [0.015, 3.681, 1.633], [3.165, 9.94, 1.092], [5.903, 8.668, 12.829], [2.376, 10.621, 7.812], [12.118, 8.42, 11.657], [10.409, 3.538, 8.867], [11.134, 9.751, 2.888], [10.829, 13.498, 9.68], [0.41, 7.346, 2.003], [5.025, 4.538, 7.208], [5.66, 3.322, 3.111], [13.538, 5.637, 12.262], [9.717, 10.581, 6.466], [10.911, 6.548, 5.098], [12.754, 10.442, 8.618], [8.491, 1.947, 11.884], [9.296, 9.397, 9.632], [3.811, 11.777, 4.199], [2.25, 4.927, 10.247], [1.881, 7.979, 12.172], [9.554, 5.861, 11.324], [5.237, 1.143, 5.749], [13.241, 5.605, 8.059], [7.69, 6.514, 4.062], [9.621, 13.338, 4.25], [8.396, 3.236, 5.718], [4.504, 7.686, 9.025], [13.532, 8.965, 5.299], [9.124, 9.326, 13.435], [0.749, 12.846, 10.294], [12.253, 2.124, 12.091], [7.211, 5.214, 0.311], [6.579, 13.535, 1.964]]}}, "structure_relaxed_by_dft": {"cubic_cell_side_angstrom": 13.981, "positions_angstrom": {"Ge": [[1.599, 7.736, 6.582], [8.751, 0.209, 2.161], [1.691, 1.186, 10.614], [7.136, 0.471, 10.783], [10.751, 10.486, 11.803], [5.129, 6.311, 13.398], [3.067, 5.077, 2.277], [9.641, 4.788, 4.055], [6.852, 2.79, 0.847], [12.385, 1.731, 0.914], [6.5, 5.637, 2.468], [4.877, 13.733, 7.794], [7.6, 3.855, 8.285], [6.687, 9.189, 10.543], [6.457, 12.745, 4.449], [10.864, 7.493, 9.759], [13.159, 13.58, 8.614], [3.289, 0.238, 4.652], [13.443, 5.575, 0.838], [4.491, 5.367, 9.519], [3.972, 10.378, 6.099], [11.778, 12.106, 1.772], [3.934, 9.5, 12.738], [11.648, 8.746, 7.236], [1.116, 8.586, 13.857], [7.653, 9.202, 5.998], [5.948, 7.0, 7.02], [12.776, 5.192, 5.962], [10.573, 1.773, 10.642], [1.753, 2.337, 7.314], [7.552, 6.738, 10.533], [10.681, 7.54, 13.181], [9.553, 11.227, 4.335], [1.741, 5.069, 7.371]], "Sb": [[0.012, 11.208, 6.653], [10.434, 1.977, 6.89], [5.5, 12.368, 12.893], [1.206, 12.965, 1.798], [12.794, 13.382, 12.379], [1.644, 3.654, 12.525]], "Se": [[6.019, 10.681, 7.252], [12.413, 2.886, 5.453], [13.289, 11.182, 0.234], [13.917, 2.018, 8.965], [0.702, 0.67, 13.839], [7.693, 12.238, 11.476], [3.926, 11.25, 11.13], [6.189, 4.702, 11.032], [9.917, 12.87, 0.517], [2.843, 1.046, 2.495], [11.252, 6.414, 1.212], [0.958, 5.629, 4.967], [7.153, 0.742, 8.448], [3.746, 4.074, 13.976], [4.67, 7.082, 1.964], [3.501, 1.611, 8.916], [12.936, 13.782, 3.069], [7.441, 10.346, 3.643], [5.081, 0.815, 11.907], [3.536, 8.327, 5.041], [8.262, 6.423, 8.208], [1.336, 0.312, 5.96], [9.229, 2.456, 1.828], [13.763, 3.552, 1.979], [2.929, 10.152, 0.79], [6.257, 9.087, 13.097], [2.341, 10.749, 7.775], [12.369, 8.422, 11.728], [10.523, 3.512, 9.001], [11.336, 10.258, 3.167], [10.863, 13.606, 9.694], [1.135, 6.97, 1.843], [5.128, 4.545, 7.342], [5.678, 3.515, 3.017], [13.897, 5.646, 12.509], [9.743, 10.726, 6.622], [11.005, 6.517, 5.228], [12.895, 10.287, 8.796], [8.596, 1.959, 11.94], [9.369, 9.499, 9.903], [3.906, 11.873, 4.142], [2.272, 4.739, 10.129], [2.741, 7.572, 12.181], [9.716, 5.943, 11.543], [5.122, 1.223, 5.717], [13.413, 5.604, 8.182], [7.909, 6.592, 4.064], [9.512, 13.62, 4.366], [8.429, 3.304, 5.884], [4.581, 7.691, 9.091], [13.6, 8.889, 5.418], [9.505, 9.447, 13.728], [0.629, 12.756, 10.562], [12.447, 2.238, 12.023], [7.524, 5.27, 0.356], [6.449, 13.729, 2.09]]}}, "run_times": ["melt and quench on a learned NEP in LAMMPS, and an anneal on PET-MAD-S 1.6, 6 runs (96 to 101 atoms): 908 to 1,240 s each on 4 vCPUs (AMD EPYC).", "r²SCAN+rVV10 relaxation in VASP, 6 runs (96 to 101 atoms): 387 to 2,186 s each on 16 vCPUs (AMD EPYC, Intel Xeon).", "r²SCAN response to a field in VASP, 4 runs (96 to 101 atoms): 1,468 to 3,303 s each on 16 vCPUs (AMD EPYC, Intel Xeon).", "r²SCAN+rVV10 force constants in VASP, 4 runs (96 to 101 atoms): 445 to 732 s each on 16 vCPUs (AMD EPYC, Intel Xeon).", "r²SCAN+rVV10 elastic constants in VASP, 6 runs (96 to 101 atoms): 848 to 1,422 s each on 16 vCPUs (AMD EPYC).", "HSE06 levels in VASP, 4 runs (96 to 101 atoms): 165 to 218 s each on 16 vCPUs (AMD EPYC).", "r²SCAN optical spectrum in VASP, 4 runs (96 to 101 atoms): 406 to 507 s each on 16 vCPUs (AMD EPYC)."]}